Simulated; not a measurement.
{"formula": "Li3TlU2Se6", "space_group": "C2/m", "property": "band gap", "method": {"name": "HSE06, without phonons or spin–orbit coupling", "program": "dft", "known_error": "We have no test on such magnets, and in our tests on four magnetic dioxides of actinides HSE06 missed the measured gap by 0.3 eV on average."}, "notes": ["The least direct gap is taken within one spin.", "Spin–orbit coupling, which is left out, may narrow this gap.", "In our tests on 202 insulators with thallium, it took 0.15 eV off the gap in the median, and up to 1.0.", "HSE06's band edges were sought on its k-mesh, at points where the ground state's bands lie at or near their edges, and where its own levels pointed to a narrower gap. So a place that symmetry doesn't fix is usually taken from those bands, and is only rough.", "HSE06 with spin–orbit coupling isn't set up here for magnets.", "Coordinates of k are in the reciprocal axes of the conventional cell.", "The remaining notes are on the crystal's structure and ground state.", "A partly filled 5f shell has several states in r²SCAN, and a calculation can end in one that is up to 0.1 eV per atom above the lowest, with another gap and another ranking of the magnetic orders.", "The ground state's moments on uranium are the spins alone, without the orbital moments that spin–orbit coupling brings. The real moments on uranium, and their order, may be quite different, or they may vanish.", "r²SCAN puts the filled 5f levels of uranium too high and the empty ones too low, which can close a gap, and then makes its magnetic order unreliable.", "r²SCAN+rVV10 can give a metal moments that are too large, or that the real one lacks, and can choose the wrong order."], "caution": "The crystal's structure or ground state is in some doubt; see the notes after the results.", "values": {"band_gap_eV": 1.03, "gap_type": "between opposite spins", "valence_top_at": "near k = (0, 0.11, 0.5)", "conduction_bottom_at": "zone-boundary point k = (0, 0, 0.5)", "least_direct_gap_eV": 1.12, "least_direct_gap_at": "zone-boundary point k = (0, 0, 0.5)", "band_gap_with_spin_orbit_eV": null}, "structure": {"cell": {"a": 16.987, "b": 4.17, "c": 8.637, "beta": 98.33}, "sites": [["Li", "2a", 0, 0, 0], ["Li", "4i", 0.3444, 0, 0.715], ["Tl", "2c", 0, 0, 0.5], ["U", "4i", 0.3362, 0, 0.1676], ["Se", "4i", 0.1661, 0, 0.0717], ["Se", "4i", 0.1864, 0, 0.6247], ["Se", "4i", 0.4966, 0, 0.2169]], "relaxed_in": "r²SCAN+rVV10", "starting_structure": "a calculated one from the Alexandria database"}, "ground_state": {"method": "r²SCAN+rVV10", "program": "dft", "energy_above_hull_meV_per_atom": 75, "band_gap_eV": 0.0, "band_gap_with_spin_orbit_eV": 0.0, "magnetic_order": "ferromagnetic", "kind_of_order_is_decided_in_this_method": false}, "notes_on_the_results": {"notes": ["The valence top is in the minority spin, and the conduction bottom in the other.", "At their nearest, the two edges' k-points lie 0.17 Å⁻¹ apart.", "The structure was relaxed as a metal's, since r²SCAN+rVV10 leaves it no gap.", "The remaining notes are on the crystal's structure and ground state.", "The magnetic order is undecided, since the lowest states are too close to rank with confidence."]}, "run_times": {"this_property": ["HSE06 single point with band energies (12 atoms, 64 k-points, bands at 11 k-points, spin-polarised): 32 min on 16 vCPUs (Intel Xeon).", "HSE06 single point with band energies (12 atoms, 64 k-points, bands at 11 k-points, spin-polarised): 29 min on 32 vCPUs (Intel Xeon).", "PBEsol+U single point, 2 runs (12 atoms, 10 k-points, spin-polarised): 27 s to 3.2 min each on 4 vCPUs (Intel Xeon).", "PBEsol+U search for the lowest filling of the orbitals (12 atoms, 10 k-points, spin-polarised, light settings): 4.3 min on 4 vCPUs (Intel Xeon).", "Together these used 24 vCPU-hours."]}}